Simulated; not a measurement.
{"formula": "Ag2NbVS4", "space_group": "P-6m2", "property": "magnetic ordering temperature, exchange couplings and magnons", "method": {"name": "r²SCAN linear response, with a classical Monte Carlo", "program": "The DFT code and UppASD 6.0.2"}, "notes": ["The spins are turned slightly, with all the electrons free to relax, and the energy is mapped on E = −Σ J e·e over pairs of unit vectors, so a positive J favours parallel spins.", "The model leaves out anisotropy, which can hold a collinear order against a small gain.", "The Curie–Weiss temperature is much rougher than an ordering temperature, and can have the wrong sign where couplings compete.", "A coupling's neighbours are the number of such pairs that an atom of its first site has, on average.", "The remaining notes are on the crystal's structure and ground state.", "r²SCAN can give a metal moments that are too large, or that the real one lacks, and can choose the wrong order."], "caution": "Some of these results are doubtful; see the notes after them.", "structure": {"cell": {"a": 3.314, "c": 15.515}, "sites": [["Ag", "2g", 0, 0, 0.2546], ["Nb", "1c", "1/3", "2/3", 0], ["V", "1f", "2/3", "1/3", 0.5], ["S", "2g", 0, 0, 0.1004], ["S", "2g", 0, 0, 0.4083]], "relaxed_in": "r²SCAN", "starting_structure": "a calculated one from the Open Quantum Materials Database"}, "values": {"neel_temperature_K": null, "mean_field_temperature_K": null, "curie_weiss_temperature_K": -1410, "model_keeps_the_order": false, "magnon_bandwidth_meV": null, "mean_spins_with_what_they_induce_μB": {"V": 0.95}, "chief_couplings": [{"pair": "V–V", "distance_Å": 3.31, "neighbours": 6, "spins": "67% opposed", "J_meV": -47.5}, {"pair": "V–V", "distance_Å": 5.74, "neighbours": 6, "spins": "67% opposed", "J_meV": -10.6}, {"pair": "V–V", "distance_Å": 6.63, "neighbours": 4, "spins": "parallel", "J_meV": -1.3}, {"pair": "V–V", "distance_Å": 6.63, "neighbours": 2, "spins": "parallel", "J_meV": 0.9}, {"pair": "V–V", "distance_Å": 15.51, "neighbours": 2, "spins": "parallel", "J_meV": 0.3}]}, "ground_state": {"method": "r²SCAN", "program": "dft", "energy_above_hull_meV_per_atom": 16, "magnetic_order": "antiferromagnetic"}, "notes_on_the_results": {"notes": ["The state that began with all its spins parallel has lost its moments, and lies 66 meV per spin above this order in r²SCAN, which is far less than parallel spins do in the model. So its spins don't follow the model, and none of these values can be relied on.", "In this calculation it is a metal.", "All of one atom's couplings add up to: V +89.0 meV. In such a sum each counts as positive where it favours this order. The model fades them out between 12 and 24 Å, and each sum is of the faded ones, though the chief couplings are given whole. Pairs that the crystal's symmetry relates have different couplings in this order, which no Heisenberg model on a rigid lattice would give. One cause may be that the order strains the cell, so that the pairs' lengths differ from those listed by up to 0.02 Å. The couplings are therefore averaged, and then add up to: V +118 meV. In the model, parallel spins lie 241 meV per spin above this order, with the structure held.", "In the model this order is stable against every small turn, so no spiral, canting or other order lies lower. That is for the averaged couplings. With those that were calculated, a small turn lowers this order's energy markedly, so a canted state or another order may lie lower.", "In a classical Monte Carlo (UppASD) it orders at 149 K, against 456 K in mean field. In one direction its order has next to no stiffness, since its layers or chains are hardly coupled or since couplings cancel, and a lone layer or chain of such spins never quite orders. So the Monte Carlo's figure is only an estimate: the temperature at which the order spreads across the finite sample that was simulated, or across one of its layers. Whether and where the real crystal orders would depend on its anisotropy and on quantum fluctuations, which are left out. Couplings that oppose this order cancel 51% of those that favour it. The Monte Carlo's figure is sensitive to errors in that share.", "Magnons, by UppASD's linear spin-wave theory without anisotropy: their band is 398 meV wide, and long waves travel at 180 km/s in the fastest direction. The long waves' speed in the slowest direction couldn't be settled. The higher magnons would be broadened by the electrons' spin flips. The model holds these small moments at a fixed size, so its magnons may be far off.", "Since the couplings that were calculated leave this order far from stable, neither its ordering temperatures nor its magnons count as values.", "The response is on a k-mesh of 420 points, with a smearing of 0.1 eV.", "A metal's distant couplings converge slowly. In our test on 142 metals of up to 16 atoms, by the force theorem, a k-mesh 1.5 times as fine, with the couplings faded out by 36 Å, changed the mean-field temperature by a median 1%. It changed those stiffnesses and magnon speeds that we would give as values by a median 3%, and one in ten by over 14%, and it reversed the order's stability against small turns in 9 of the metals.", "The remaining notes are on the crystal's structure and ground state.", "In its magnetic order, a distortion strains the crystal by up to 0.3% and shifts atoms by up to 0.05 Å, which is averaged out in the structure that is given.", "The ground state's bands, in r²SCAN, touch or overlap only slightly, and that functional can close a real gap."]}, "run_times": {"this_property": ["r²SCAN single point (16 atoms, 48 k-points, spin-polarised, light settings): 16 s on 4 vCPUs (Intel Xeon).", "r²SCAN single point with exchange couplings (16 atoms, 420 k-points, spin-polarised): 11 min on 16 vCPUs (Intel Xeon).", "UppASD, classical Heisenberg Monte Carlo temperature scan with the model's ground state and spin waves (2 spins and 416 couplings per cell, supercells of some thousands of spins): 6.2 min on 2 vCPUs (AMD EPYC).", "Together these used 3.2 vCPU-hours."]}}